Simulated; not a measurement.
{"formula": "InSb2Se", "space_group": "Cm", "property": "plasma frequency and Fermi velocity", "method": {"name": "r²SCAN+rVV10", "program": "The DFT code and BoltzTraP2 26.3.1", "known_error": "In our tests on 28 metals, its plasma frequencies missed the measured ones by 13% in the median and were mostly too high, most of all in the magnets Fe and FeSn, at 1.7 and 2.6 times the measured."}, "notes": ["BoltzTraP2 interpolated the bands from 713 irreducible k-points. The sums over the Fermi surface are at 300 K, without spin–orbit coupling. The plasma frequency is Drude's, unscreened. All electrons are taken to have one mean free path λ, which isn't calculated. Correlations that make electrons heavier are left out."], "values": {"plasma_frequency_eV": 2.64, "rms_fermi_velocity_1e5_m_per_s": 5.73, "resistivity_times_mean_free_path_1e-16_ohm_m2": 44.4, "lowest_plasma_frequency_eV": 2.24, "highest_plasma_frequency_eV": 3.06, "resistivity_times_mean_free_path_along_best_axis_1e-16_ohm_m2": 36.2, "resistivity_times_mean_free_path_along_worst_axis_1e-16_ohm_m2": 53.7}, "structure": {"cell": {"a": 14.335, "b": 4.212, "c": 7.913, "beta": 106.58}, "sites": [["In", "2a", 0, 0, 0], ["In", "2a", 0.2546, 0, 0.7437], ["Sb", "2a", 0.1058, 0, 0.4034], ["Sb", "2a", 0.3578, 0, 0.1379], ["Sb", "2a", 0.4933, 0, 0.4934], ["Sb", "2a", 0.7428, 0, 0.2357], ["Se", "2a", 0.6131, 0, 0.9224], ["Se", "2a", 0.8629, 0, 0.6793]], "relaxed_in": "r²SCAN+rVV10", "starting_structure": "a calculated one from the Alexandria database"}, "ground_state": {"method": "r²SCAN+rVV10", "program": "dft", "energy_above_hull_meV_per_atom": 95, "magnetic_order": "none"}, "notes_on_the_results": {"notes": ["The plasma frequency is 3.06 eV at 18° from [101], 2.55 along b and 2.24 at 15° from [10−1], with a root mean square of 2.64. On their own k-mesh, these sums have 0.23 states per eV and atom at the Fermi level.", "The resistivity times λ is 36.2 × 10⁻¹⁶ Ω m² at 19° from [101], 46.9 along b and 53.7 at 15° from [10−1], with a harmonic mean of 44.4."]}, "run_times": {"this_property": ["r²SCAN+rVV10 single point with band energies, 5 runs (8 atoms, 200 k-points): from 16 s (bands at 109 k-points) to 30 s (bands at 713 k-points) on 16 vCPUs (AMD EPYC), summing to 1.9 min.", "BoltzTraP2, band interpolation and Boltzmann transport, 3 runs (8 atoms, 3 bands): from 4 s (109 irreducible k-points) to 5 s (713 irreducible k-points) on 4 vCPUs (AMD EPYC), summing to 13 s.", "Together these used 30 vCPU-minutes."]}}